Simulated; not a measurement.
{"formula": "RuSi4P4", "space_group": "P1", "property": "Raman spectrum", "method": {"name": "harmonic modes at Γ, from force constants, Born charges and Raman tensors by perturbation theory in r²SCAN, with Placzek's formula for a powder's areas at 532 nm and 300 K, off resonance", "program": "The DFT code, with our own scripts for the modes, their symmetries and their areas", "known_error": "In our tests on 40 insulators, half of 110 measured Raman lines were met within 1.4%, and nine in ten within 7%; the line of largest area was the one that is measured strongest in 8 of 10 crystals (whose spectra we took from memory), and no efficiency was set against a measured one."}, "notes": ["Strongest means of largest area. Widths aren't calculated, and a narrow line may stand taller.", "Only a few kinds of bond are examined in naming a mode's motion, so it may also stretch others.", "Stability away from Γ wasn't calculated.", "The remaining notes are on the crystal's structure and ground state.", "The gap in r²SCAN is typically 20 to 30% too narrow, by our tests."], "caution": "Some of these results are doubtful; see the notes after them.", "structure": {"cell": {"a": 4.952, "b": 5.652, "c": 6.181, "alpha": 85.5, "beta": 68.24, "gamma": 70.65}, "sites": [["Ru", "1a", 0, 0, 0], ["Si", "1a", 0.2375, 0.3455, 0.4333], ["Si", "1a", 0.3599, 0.5967, 0.8812], ["Si", "1a", 0.6713, 0.777, 0.2267], ["Si", "1a", 0.845, 0.974, 0.6902], ["P", "1a", 0.1609, 0.0181, 0.3199], ["P", "1a", 0.3425, 0.2297, 0.7592], ["P", "1a", 0.6209, 0.4132, 0.1237], ["P", "1a", 0.7677, 0.6447, 0.5643]], "relaxed_in": "r²SCAN", "starting_structure": "a calculated one from the Materials Project"}, "values": {"lines_allowed_by_symmetry": 24, "strongest_line_cm-1": 256, "strongest_line_percent_of_area": 20, "strongest_line_efficiency_1e-9_per_cm_per_sr": 1300, "total_efficiency_1e-9_per_cm_per_sr": 6400, "lines": [{"frequency_cm-1": 202, "symmetry": "A", "area_percent_of_strongest": 6, "kinetic_energy_and_motion": "Si 43%, P 36%, Ru 21%"}, {"frequency_cm-1": 211, "symmetry": "A", "area_percent_of_strongest": 23, "kinetic_energy_and_motion": "Si 37%, P 32%, Ru 31%"}, {"frequency_cm-1": 225, "symmetry": "A", "area_percent_of_strongest": 19, "kinetic_energy_and_motion": "Si 50%, P 48%"}, {"frequency_cm-1": 228, "symmetry": "A", "area_percent_of_strongest": 20, "kinetic_energy_and_motion": "Si 52%, P 45%"}, {"frequency_cm-1": 230, "symmetry": "A", "area_percent_of_strongest": 24, "kinetic_energy_and_motion": "Ru 39%, Si 35%, P 25%"}, {"frequency_cm-1": 247, "symmetry": "A", "area_percent_of_strongest": 2, "kinetic_energy_and_motion": "Si 41%, P 37%, Ru 21%"}, {"frequency_cm-1": 256, "symmetry": "A", "area_percent_of_strongest": 100, "kinetic_energy_and_motion": "P 52%, Si 44%"}, {"frequency_cm-1": 267, "symmetry": "A", "area_percent_of_strongest": 7, "kinetic_energy_and_motion": "P 43%, Si 33%, Ru 24%"}, {"frequency_cm-1": 289, "symmetry": "A", "area_percent_of_strongest": 50, "kinetic_energy_and_motion": "P 47%, Si 29%, Ru 23%"}, {"frequency_cm-1": 297, "symmetry": "A", "area_percent_of_strongest": 27, "kinetic_energy_and_motion": "P 61%, Si 33%"}, {"frequency_cm-1": 308, "symmetry": "A", "area_percent_of_strongest": 6, "kinetic_energy_and_motion": "P 44%, Si 30%, Ru 27%"}, {"frequency_cm-1": 357, "symmetry": "A", "area_percent_of_strongest": 17, "kinetic_energy_and_motion": "P 66%, Si 33%"}, {"frequency_cm-1": 383, "symmetry": "A", "area_percent_of_strongest": 20, "kinetic_energy_and_motion": "Si 64%, P 34%"}, {"frequency_cm-1": 409, "symmetry": "A", "area_percent_of_strongest": 13, "kinetic_energy_and_motion": "Si 50%, P 49%; stretches Si–P"}, {"frequency_cm-1": 412, "symmetry": "A", "area_percent_of_strongest": 5, "kinetic_energy_and_motion": "Si 51%, P 48%; stretches Si–P"}, {"frequency_cm-1": 427, "symmetry": "A", "area_percent_of_strongest": 12, "kinetic_energy_and_motion": "Si 56%, P 44%; stretches Si–P"}, {"frequency_cm-1": 434, "symmetry": "A", "area_percent_of_strongest": 12, "kinetic_energy_and_motion": "Si 50%, P 49%; stretches Si–P"}, {"frequency_cm-1": 440, "symmetry": "A", "area_percent_of_strongest": 12, "kinetic_energy_and_motion": "Si 52%, P 48%; stretches Si–P"}, {"frequency_cm-1": 454, "symmetry": "A", "area_percent_of_strongest": 21, "kinetic_energy_and_motion": "P 55%, Si 45%; stretches Si–P"}, {"frequency_cm-1": 465, "symmetry": "A", "area_percent_of_strongest": 7, "kinetic_energy_and_motion": "Si 58%, P 41%; stretches Si–P"}, {"frequency_cm-1": 483, "symmetry": "A", "area_percent_of_strongest": 29, "kinetic_energy_and_motion": "Si 55%, P 44%; stretches Si–P"}, {"frequency_cm-1": 491, "symmetry": "A", "area_percent_of_strongest": 13, "kinetic_energy_and_motion": "P 51%, Si 49%; stretches Si–P"}, {"frequency_cm-1": 510, "symmetry": "A", "area_percent_of_strongest": 14, "kinetic_energy_and_motion": "Si 55%, P 45%; stretches Si–P"}, {"frequency_cm-1": 524, "symmetry": "A", "area_percent_of_strongest": 42, "kinetic_energy_and_motion": "Si 53%, P 47%; stretches Si–P"}], "optical_modes_by_where_symmetry_allows_them": {"Raman and infrared": "24A"}, "mean_electronic_permittivity": 13.46}, "ground_state": {"method": "r²SCAN", "program": "dft", "energy_above_hull_meV_per_atom": 0, "magnetic_order": "none"}, "notes_on_the_results": {"notes": ["In the vibration at 256 cm⁻¹, with the largest move of an atom taken as 0.1 Å, the first-order changes of length include −0.03 to +0.04 Å for Si–P (2.22 to 2.32 Å long, and changing most at 2.29), −0.02 to +0.05 Å for Ru–Si (2.34 to 2.37 Å long, and changing most at 2.34) and −0.09 to +0.07 Å for Ru–P (2.41 to 2.46 Å long, and changing most at 2.46).", "With a least direct gap of only 1.97 eV in r²SCAN, the Raman strengths are rough, and in our test a gap of 1.2 eV gave ZnO the wrong strongest line. They grow fast as a gap narrows, so any error in the gap shows in them, and a laser of 2.33 eV that is near the real gap, or above it, gives other strengths, by resonance.", "Polar modes are given at their transverse frequencies, with only the Raman area that is scattered within about 15 cm⁻¹ of those. Their longitudinal and oblique waves scatter at other frequencies, up to 534 cm⁻¹, and are left out of the lines, the total and the shares."]}, "run_times": {"this_property": ["r²SCAN DFPT Γ-point phonons, permittivity and Born charges with their ground state (9 atoms, 120 k-points, further k-points of its own for the field's response): 59 s on 16 vCPUs (AMD EPYC).", "r²SCAN DFPT Raman tensors and χ⁽²⁾ with their ground state (9 atoms, 80 k-points, 336-point k-mesh for the density and further k-points of its own for the field's response): 3.8 min on 16 vCPUs (AMD EPYC).", "Together these used 76 vCPU-minutes."]}}